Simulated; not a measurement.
{"formula": "Ca3LaAl8", "space_group": "R3m", "property": "relaxed structure and formation energy", "method": {"name": "r²SCAN", "program": "dft", "known_error": "On alloys and other crystals with few anions or none in our tests, it missed measured formation enthalpies by 0.05 eV per atom and volumes by 1.5% on average. Its competing phases and elements may have used any of our builds. Put on one zero, their energies agreed within 0.13 meV per atom in nine of ten, but about one magnetic run in fifty ended in another state."}, "notes": ["A learned potential took the relaxation's first steps, and DFT finished it. No distortion of lower symmetry was looked for, except any that an order of spins or orbitals brings, so the crystal may be unstable against one.", "The hull is built from a list of measured and predicted phases of these elements, in the same method. Most of those were relaxed by a learned potential and then loosely by DFT, which in a few left the potential's cell as it was.", "The states at the Fermi level are averaged over about 0.1 eV.", "A label such as Ca1 counts that element's sites, in the structure's order.", "The formation energy is relative to fcc Ca, double hcp La and fcc Al.", "Our list of phases has no other structure of this formula, so none was compared."], "values": {"formation_energy_eV_per_atom": -0.403, "energy_above_hull_meV_per_atom": 4, "cohesive_energy_eV_per_atom": 3.65, "band_gap_eV": 0.0, "states_at_fermi_level_per_eV_per_atom": 0.42, "unenhanced_sommerfeld_coefficient_mJ_per_K2_per_mol_of_atoms": 0.99, "density_g_per_cm3": 3.05, "volume_Å3_per_atom": 21.52, "magnetic_order": "none", "dimensions_of_bonding": 3, "is_polar": true, "nearest_neighbours_Å": {"Al–Al": 2.82, "Ca–Al": 3.3, "La–Al": 3.33}, "neighbours": {"Ca1": "12 Al (6 at 3.32, 3 at 3.33 and 3 at 3.36 Å), 1 Ca at 3.45 Å and 3 La at 3.48 Å", "Ca2": "12 Al (9 at 3.32 and 3 at 3.33 Å) and 4 Ca (1 at 3.45 and 3 at 3.47 Å)", "Ca3": "12 Al (3 at 3.30, 3 at 3.32 and 6 at 3.33 Å), 3 Ca at 3.47 Å and 1 La at 3.50 Å", "La": "12 Al (6 at 3.33 and 6 at 3.34 Å) and 4 Ca (3 at 3.48 and 1 at 3.50 Å)", "Al1": "6 Al at 2.85 Å, 3 La at 3.33 Å and 3 Ca at 3.33 Å [icosahedron]", "Al2": "6 Al (3 at 2.82 and 3 at 2.83 Å) and 6 Ca (3 at 3.32 and 3 at 3.33 Å) [icosahedron]", "Al3": "6 Al (3 at 2.83, 2 at 2.84 and 1 at 2.85 Å), 4 Ca (1 at 3.32, 2 at 3.33 and 1 at 3.36 Å) and 2 La at 3.34 Å [icosahedron]", "Al4": "6 Al at 2.82 to 2.85 Å, 5 Ca (1 at 3.30 and 4 at 3.32 Å) and 1 La at 3.33 Å [icosahedron]"}, "lowest_mixture_of_other_formulas": [{"formula": "CaAl2", "space_group": "Fd-3m", "share_of_atoms": 0.75, "formation_energy_eV_per_atom": -0.363, "structure_is_from": "the Materials Project"}, {"formula": "LaAl2", "space_group": "Fd-3m", "share_of_atoms": 0.25, "formation_energy_eV_per_atom": -0.541, "structure_is_from": "the Materials Project"}], "energy_above_that_mixture_meV_per_atom": 4}, "structure": {"cell": {"a": 5.673, "c": 27.807}, "sites": [["Ca", "3a", 0, 0, 0], ["Ca", "3a", 0, 0, 0.124], ["Ca", "3a", 0, 0, 0.4984], ["La", "3a", 0, 0, 0.6244], ["Al", "3a", 0, 0, 0.3118], ["Al", "3a", 0, 0, 0.8115], ["Al", "9b", 0.1664, 0.8336, 0.8945], ["Al", "9b", 0.1671, 0.8329, 0.3955]], "relaxed_in": "r²SCAN", "before_relaxation": {"source": "a calculated one from the Alexandria database", "space_group": "R3m", "cell": {"a": 5.675, "c": 28.048}, "sites": [["Ca", "3a", 0, 0, 0], ["Ca", "3a", 0, 0, 0.1248], ["Ca", "3a", 0, 0, 0.4993], ["La", "3a", 0, 0, 0.6251], ["Al", "3a", 0, 0, 0.3121], ["Al", "3a", 0, 0, 0.8122], ["Al", "9b", 0.1665, 0.8335, 0.895], ["Al", "9b", 0.1672, 0.8328, 0.3961]]}}, "notes_on_the_results": {"notes": ["The relaxed crystal is itself among the listed phases, one built by analogy with a form of Ca₃GdAl₈.", "No moments survive from a start with parallel spins."]}, "run_times": {"relaxation_and_ground_state": ["The learned potential PET-MAD, first guess at the structure, which DFT may not use (12 atoms): 20 s on 4 vCPUs (AMD EPYC).", "r²SCAN single point, 4 runs (12 atoms): from 12 s (196 k-points, light settings) to 23 s (196 k-points, spin-polarised, light settings) on 4 vCPUs (AMD EPYC), summing to 71 s.", "r²SCAN relaxation, 2 runs (12 atoms): 9 s (196 k-points, 5 steps) and 13 s (392 k-points, 4 steps) on 16 vCPUs (AMD EPYC).", "r²SCAN single point with band energies (12 atoms, 196 k-points, bands at 98 k-points): 12 s on 16 vCPUs (AMD EPYC).", "Together these used 15 vCPU-minutes."]}}